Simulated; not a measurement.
{"step": "Rh(CH2CHCH2)(CO)2* → Rh(CH2CHCH)(CO)2* + H*", "covered_by": "O*, 8 in the cell, or 7.5 a nm²", "face": "Rh(211)", "about": "Part of a network of reactions for the thermal atomic layer deposition of Rh on itself. The slab was cut from the crystal at rev-vdW-DF2's lattice (a = 3.811 Å), and is 8.4 Å thick, with its lowest 50% of atoms held. It has (111) terraces three atoms wide, between (100) steps. In rev-vdW-DF2's tests of this slab with Cl, CO and an adatom, a finer k-mesh than the energies' moved an energy of adsorption by up to 0.02 eV (1.3%), a wider cell (where the site was the same) by 0.006 eV (0.4%), and more held layers by 0.03 eV (1.7%), where the percentages are of those energies' mean size. The clean slab has no moment in rev-vdW-DF2, but r²SCAN+rVV10 has a magnetic state that is 2 meV an atom lower, which isn't used.", "method": "Plane-wave PAW DFT in our DFT code. rev-vdW-DF2 made the structures and vibrations, from starts that learned potentials proposed, and r²SCAN+rVV10, optB88-vdW and RPBE are single points on those structures. optB88-vdW is close kin to rev-vdW-DF2, so their agreement shows little. RPBE has no dispersion, so it binds large fragments too weakly, to the slab and to each other. A star marks what is adsorbed. Energies are electronic, with no zero-point energy unless they say so. PET-MAD ran with D3 dispersion. The slab is Rh72, with its lowest 36 atoms held, in a cell of 1.07 nm² by 25 Å, with a dipole correction. Its k-mesh is 2×2 shifted for structures and 3×3 for energies, which are extrapolated from a Gaussian smearing of 0.2 eV. Each energy had a search for lower electronic states. rev-vdW-DF2's also tested for a magnet, and the other methods have spin only where it found one. In a bond or a structure the slab's atoms are marked (s) and the layer's (l), and z is from the slab's highest atom under the layer alone. Atoms count as bonded within 1.22 times the sum of their covalent radii plus 0.1 Å, and hollows of different stacking aren't told apart. Wavenumbers are with the slab held still, so by the reduced mass the stretch of a bond to one of its atoms is too low, by up to about half where that atom is much the lighter. The layer is held still too, so the stretch of a heavy atom's bond to one of its light atoms can be several times too low. The layer's copies are spectators, and whatever the equation names is added to them. Every structure has that same count, which stay whole on the slab but are arranged anew, and its energy is taken against the layer alone, as its own search arranged it, which needn't be the lowest way. What is added can squeeze the spectators into the rest of a small cell, which can cost more than on a wide face at this coverage. Only a metal atom that is added, bare or in a complex, may bond to spectators, and not if one of its ligands is their like. Any other bond to one counts as another species, and so as another step. Whether such a layer would form, or last at a process's temperature, isn't tested here. Each reactant and product is at its lowest found, in a cell of its own with the whole layer. But Rh(CH2CHCH2)(CO)2* was sought by landing the free molecule, so a lower form may lie behind a barrier. A path may pass through such a form, and the values still count from the given one.", "the_layer_alone_in_rev-vdW-DF2": {"copies_by_their_bonds": {"O to 3 Rh": 8}}, "search": "The learned potential PET-MAD began 18 scans and 40 guesses with the bonds half made, tried tops in 80 further arrangements of the spectators, and refined the lowest. DFT tried 3 of its lowest paths, and a lower one may exist. Moves between sites, of the spectators too, are taken to be faster than the step.", "known_errors": ["Against 15 barriers of small molecules on Ru, Rh, Ir and NiAl, derived from measurements (three are those of functionals that match molecular beams, one of them RPBE), the mean absolute error was 0.41 eV (46% of the mean size) in rev-vdW-DF2, 0.50 (55%) in r²SCAN+rVV10, 0.35 (39%) in optB88-vdW and 0.16 (18%) in RPBE. On average rev-vdW-DF2 put the 7 from the gas 0.56 eV (77%) too low, the 5 splittings on the surface 0.29 eV (31%) too low and the 3 recombinations 0.28 eV (22%) too high. In rev-vdW-DF2, 29 differences between them of over 0.2 eV (0.87 on average) were 58% off, and 86% had the right sign. So rev-vdW-DF2 missed our pass mark (0.2 eV and 25%, with differences under 50% off and 85% right in sign). RPBE met it. Trends between faces are barely tested. No measured case had a halogen, a precursor or a large ligand, or was on Mo or a silicide.", "In all 26 whole reactions that were checked against tabulated enthalpies (of metal halides, carbonyls and RuO₄), all four methods put the way from the gaseous precursor to the film too far uphill, by a mean 1.6 to 1.9 eV a molecule (47% to 57% of the mean size). Their spread doesn't show this error, and how it's shared among the steps is unknown.", "That check is of clean faces. Among spectators only two values were checked, water's binding among O on Ru and CO's barrier to burning among O on Rh (with 0.44 of a layer, against the measured 0.5), and the mean absolute error was 0.18 eV (20% of the mean size) in rev-vdW-DF2, 0.33 (37%) in r²SCAN+rVV10, 0.18 (21%) in optB88-vdW and 0.27 (30%) in RPBE. These are too few for a pass.", "A lower arrangement may exist. A fragment that is no step's reactant has seldom had such a start.", "Of 161 random states and tops on covered faces, a search twice as long from another seed found one lower by over 0.1 eV for 29 (18%), by 1.12 eV at most, and only a higher one for 25. It found one for 1 of the 2 that had none.", "In 14 random cases with no spin in the narrower cells, VASP's r²SCAN+rVV10 gave the saddles' heights over their two ends within 0.008 eV of this program's on average (1.0% of their mean size), and 0.04 eV at worst."], "outcome": "The top is a saddle that was converged on DFT's forces, with a negative curvature along its mode. DFT relaxations from its two sides gave the structures before and after it. Those could stop at 0.05 eV/Å, so either may be a shelf and no true minimum.", "top_above_the_reactants_eV": {"covered": {"rev-vdW-DF2": 0.58, "r²SCAN+rVV10": 0.61, "optB88-vdW": 0.63, "RPBE": 0.65, "range": "0.07 eV, 11% of their mean size (0.05 eV without RPBE)"}, "clean": {"rev-vdW-DF2": 0.38, "r²SCAN+rVV10": 0.4, "optB88-vdW": 0.41, "RPBE": 0.44}}, "top_above_the_free_molecule_eV": {"covered": {"rev-vdW-DF2": -1.87, "r²SCAN+rVV10": -2.39, "optB88-vdW": -1.67, "RPBE": 0.45, "range": "2.84 eV, 178% of their mean size (0.72 eV without RPBE)", "signs": "differ, but only by RPBE's"}, "clean": {"rev-vdW-DF2": -3.91, "r²SCAN+rVV10": -4.5, "optB88-vdW": -3.76, "RPBE": -1.86}}, "rise_of_the_top_from_the_clean_face_eV": {"rev-vdW-DF2": 2.05, "r²SCAN+rVV10": 2.11, "optB88-vdW": 2.1, "RPBE": 2.31, "range": "0.26 eV, 12% of their mean size (0.06 eV without RPBE)", "signs": "agree"}, "entrance": "PET-MAD pressed the molecule through the layer onto the slab and lifted it off in several ways, and DFT relaxed only the highest point of the lowest one or two, with the height of its centre held and springs that keep its bonds from stretching far, which can raise it. A point whose layer then moved by over 0.8 Å is passed over, so the easiest way in may be lower. It lay 3.2 Å from the slab, and at -0.37 eV against the free molecule in rev-vdW-DF2. So no clear barrier over the gas was seen, but the potential may hide one further in.", "rates": {"about": "By transition-state theory, at kT/h over the highest in free energy of the top and the two sides, with no tunnelling, diffusion or count of equivalent paths. Where two fragments meet, a constant is per site, and is to be multiplied by both coverages. The adsorbate's atoms vibrate harmonically on a rigid slab, with imaginary modes and those under 50 cm⁻¹ raised to that, which understates the entropy of what is loosely bound. They leave out the layer's own vibrations and the entropy of its arrangements. The products apart have no energy here, so no rise to them is counted.", "°C": [200, 300, 400], "forward": {"rev-vdW-DF2_zero_point_change_to_the_top_eV": -0.13, "rev-vdW-DF2_prefactor_over_the_top_at_300_°C_per_s": "4.2e+12", "log10_rate_constant_per_s": {"rev-vdW-DF2": [7.7, 8.6, 9.3], "r²SCAN+rVV10": [7.4, 8.4, 9.0], "optB88-vdW": [7.2, 8.2, 8.9], "RPBE": [7.0, 8.0, 8.8], "range": [0.7, 0.6, 0.5], "range_without_RPBE": [0.5, 0.4, 0.4]}}, "from_the_gas": {"about": "Of an ideal gas that is trapped at every collision, and then either leaves or takes this step, on 15 sites a nm². It assumes a free way to where the path begins, which may be a ready hole in the layer, so the real chance may be orders of magnitude lower.", "collisions_per_site_and_s_at_10_Pa": [5700.0, 5200.0, 4800.0], "log10_chance_per_collision_if_the_way_in_is_free": {"rev-vdW-DF2": [0.0, 0.0, 0.0], "r²SCAN+rVV10": [0.0, 0.0, 0.0], "optB88-vdW": [0.0, 0.0, 0.0], "RPBE": [-11.1, -10.3, -9.8], "range": [11.1, 10.3, 9.8], "range_without_RPBE": [0.0, 0.0, 0.0]}}}, "in_rev-vdW-DF2": {"apart": {"Rh(CH2CHCH2)(CO)2*": "Rh to 5 Rh; C to 2 Rh; C to 1 Rh (×2)", "H*": "H to 2 Rh"}, "along_the_path": {"before": {"eV_against_the_top_on_the_structures_mesh": -0.59, "parting_C7–H8_Å": 1.12, "bonded": "Rh to 5 Rh; C to 2 Rh; C to 1 Rh (×2)"}, "top": {"eV_against_the_top_on_the_structures_mesh": 0.0, "parting_C7–H8_Å": 1.72, "bonded": "Rh to 5 Rh; C to 2 Rh; H to 1 Rh; C to 1 Rh (×2)"}, "after": {"eV_against_the_top_on_the_structures_mesh": -0.11, "parting_C7–H8_Å": 2.34, "bonded": "Rh to 5 Rh; C to 2 Rh; H to 1 Rh; C to 1 Rh (×2)"}}, "at_the_top": {"bonds_to_the_slab_Å": {"Rh1–Rh(s)": [2.66, 2.67, 2.68, 2.75, 2.84], "C7–Rh(s)": [2.05, 2.08], "H8–Rh(s)": [1.58], "C10–Rh(s)": [2.03], "C12–Rh(s)": [2.08]}, "own_bonds_Å": {"Rh1–C2": 2.22, "Rh1–C5": 2.26, "C2–C5": 1.41, "C5–C7": 1.47, "Rh1–C10": 1.98, "C10–O11": 1.17, "Rh1–C12": 1.96, "C12–O13": 1.17}, "bader_charge_e": -0.05, "bader_charges_e": {"Rh1": 0.33, "C2": -0.08, "C5": -0.07, "C7": -0.19, "C10": 0.88, "O11": -1.07, "C12": 0.86, "O13": -1.07}, "work_function_eV": {"the_layer_alone": 5.71, "with_it": 5.53}, "wavenumbers_cm-1": "626i 74 85 93 122 140 165 213 216 221 284 340 365 389 409 419 429 449 474 501 589 623 761 837 898 934 969 1093 1152 1208 1359 1464 1830 1850 1999 2969 3035 3043 3133", "to_the_nearest_spectators_Å": ["H6–O(l) 2.24", "H8–O(l) 2.51", "C10–O(l) 2.87"], "structure_Å": "Rh1 0.00 0.00 0.74; C2 0.27 -0.77 2.80; H3 -0.67 -1.20 3.15; H4 0.69 0.04 3.40; C5 1.11 -1.54 1.97; H6 2.14 -1.22 1.81; C7 0.69 -2.86 1.48; H8 2.30 -3.42 1.28; H9 0.15 -3.48 2.21; C10 -1.76 0.60 1.43; O11 -2.22 1.31 2.24; C12 1.01 1.60 1.27; O13 1.39 2.17 2.22; Rh(s) -1.26 0.95 -1.62; Rh(s) 0.80 -0.72 -1.70; Rh(s) 1.15 1.84 -0.80; Rh(s) -2.57 -0.65 0.04; Rh(s) -0.50 -2.48 -0.15; Rh(s) 1.57 -4.06 0.03; O(l) 3.45 -1.60 0.03; O(l) 1.87 -5.86 0.84; O(l) -4.33 -0.60 0.95"}}, "notes": ["Rh(CH2CHCH2)(CO)2* is bound differently on the clean face (Rh to 5 Rh; C to 2 Rh; H to 1 Rh; C to 1 Rh (×3)), so the two faces' values are of unlike states."], "run_times": ["a search for a fragment's layers with the learned potential PET-MAD (97 atoms): 5,657 s on 16 vCPUs (AMD EPYC).", "anneals by molecular dynamics, and relaxations with a learned potential, and not DFT (80 atoms): 47 s on one shared H100.", "relaxations with a learned potential, and not DFT (80 atoms): 1 s on one shared H100.", "rev-vdW-DF2 relaxation of a slab in our DFT code, 5 runs (80 atoms): 91 to 134 s each on 16 vCPUs (AMD EPYC, Intel Xeon).", "rev-vdW-DF2 single point on a slab in our DFT code, with a search for lower electronic states, 3 runs (80 to 93 atoms): 40 to 794 s each on 16 vCPUs (AMD EPYC, Intel Xeon).", "a search for a fragment's poses with the learned potential PET-MAD (85 atoms): 1,250 s on 16 vCPUs (AMD EPYC).", "a search for a step's saddles with the learned potential PET-MAD, 2 runs (85 to 93 atoms): 883 to 970 s each on 16 vCPUs (AMD EPYC).", "a search for a fragment's poses among spectators with the learned potential PET-MAD (93 atoms): 792 s on 16 vCPUs (AMD EPYC).", "rev-vdW-DF2 search for a saddle and its ends in our DFT code, with the learned potential PET-MAD choosing the steps (93 atoms): 975 s on 16 vCPUs (AMD EPYC).", "r²SCAN+rVV10 single point on a slab in our DFT code, with a search for lower electronic states, 2 runs (80 to 93 atoms): 201 to 245 s each on 16 vCPUs (AMD EPYC).", "optB88-vdW single point on a slab in our DFT code, with a search for lower electronic states, 2 runs (80 to 93 atoms): 64 to 72 s each on 16 vCPUs (AMD EPYC).", "RPBE single point on a slab in our DFT code, with a search for lower electronic states, 2 runs (80 to 93 atoms): 46 to 160 s each on 16 vCPUs (AMD EPYC, Intel Xeon).", "rev-vdW-DF2 force constants of an adsorbate by finite differences in our DFT code, 3 runs (93 atoms): 588 to 813 s each on 16 vCPUs (Intel Xeon)."]}